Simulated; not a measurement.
{"formula": "V4Ga3Al2", "space_group": "C2/m", "property": "orbital make-up of the electronic states", "method": {"name": "r²SCAN, with Löwdin's projections of the states", "program": "our DFT code", "known_error": "In our tests on 61 crystals, our DFT code and VASP agreed within 0.05 eV on a centre and 1 point on a share nine times in ten, but another choice of orbitals often changes a share by 10 to 60% of itself, and typically moves a centre by 0.1 eV, or by 0.3 for an early metal's d and 0.7 for a metal's p."}, "notes": ["Our DFT code projects the states on free atoms' orbitals, made orthogonal by Löwdin's method, and our own script averages over energy, so counts and shares are approximate.", "A shell's centre is the mean energy of the middle 80% of its filled states, over all its element's atoms, and its marks are the means around their 10% and 90% points. Its count includes its share of the bonds, so a formally empty shell has one too.", "Energies are from the Fermi level, and states are counted down to −17 eV. A shell may have gaps between its marks, so its centre is a mean and needn't be a level. Weight in a distant band can pull a mark far out, and the centre too.", "Densities of states are of both spins, and are converged to about 5%, except beside narrow peaks and in dips. Those at the Fermi level are averaged over about 0.1 eV, so beside a steep edge they take in its tail.", "The rest of the states lies in shells that aren't named, such as most elements' outer s, or in no orbital, as between the atoms. Most metals' empty p shells aren't projected on, so their neighbours' counts and shares take in part of that weight.", "The remaining notes are on the crystal's structure and ground state.", "r²SCAN's large moments on V made several metals' volumes over 5% too large in our tests."], "caution": "The crystal's structure or ground state is in some doubt; see the notes after the results.", "structure": {"cell": {"a": 9.19, "b": 3.433, "c": 8.661, "beta": 107.4}, "sites": [["V", "4i", 0.0006, 0, 0.6777], ["V", "4i", 0.3335, 0, 0.1154], ["Ga", "2a", 0, 0, 0], ["Ga", "4i", 0.341, 0, 0.4468], ["Al", "4i", 0.3325, 0, 0.7786]], "relaxed_in": "r²SCAN", "starting_structure": "a calculated one from the Alexandria database"}, "values": {"filled_shells": {"V 3d": {"electrons_per_atom": 4.0, "centre_eV": -1.79, "lower_mark_eV": -4.1, "upper_mark_eV": -0.6}, "Ga 4s": {"electrons_per_atom": 1.1, "centre_eV": -7.08, "lower_mark_eV": -10.2, "upper_mark_eV": -2.6}, "Ga 4p": {"electrons_per_atom": 2.4, "centre_eV": -3.88, "lower_mark_eV": -8.1, "upper_mark_eV": -1.1}, "Al 3p": {"electrons_per_atom": 2.2, "centre_eV": -4.12, "lower_mark_eV": -8.8, "upper_mark_eV": -1.4}}, "states_at_the_fermi_level_per_eV_per_atom": 0.29, "mean_states_per_eV_per_atom_in_ranges_from_the_fermi_level": {"−1.5 to 0 eV": 0.66, "−0.3 to 0 eV": 0.35, "0 to 0.3 eV": 0.29, "0 to 1.5 eV": 0.78}, "shares_at_the_fermi_level_percent": {"V 3d": 71, "Ga 4p": 12, "Al 3p": 5, "Ga 4s": 3, "the rest": 8}, "states_at_the_fermi_level_per_eV_per_atom_of_its_element": {"V 3d": 0.47, "Ga 4s": 0.024, "Ga 4p": 0.11, "Al 3p": 0.071}}, "ground_state": {"method": "r²SCAN", "program": "our DFT code", "energy_above_hull_meV_per_atom": 77, "magnetic_order": "antiferromagnetic"}, "notes_on_the_results": {"notes": ["Within 1.5 eV of the Fermi level the density of states, per eV and atom and averaged over about 0.1 eV, is highest (1.33) at the lower end of that range. Within 1.5 eV of the Fermi level it is lowest (0.27) at +0.15 eV.", "The remaining notes are on the crystal's structure and ground state.", "Only some starts reach its moments, and DFT often gives such a metal moments that the real one lacks, so this one's may not be real."]}, "run_times": {"this_property": ["Our DFT code, r²SCAN single point with density of states (18 atoms, 11×11×11 k-mesh, 20×20×20 k-mesh for the density of states, spin-polarised): 13 min on 16 vCPUs (AMD EPYC)."]}}